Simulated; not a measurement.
{"formula": "Ba3Ag2S4", "space_group": "C2/m", "property": "lattice thermal conductivity", "of": {"temperature_K": 300}, "method": {"name": "the phonons' Boltzmann equation with three-phonon, four-phonon and isotope scattering, and wave-like tunnelling between branches, on forces from r²SCAN+rVV10", "program": "The DFT code, phono3py 4.13 and FourPhonon 1.3, with our own scripts for the force constants", "known_error": "In our test of r²SCAN near 300 K on 7 crystals with such strongly damped phonons, it was typically a factor of 1.4 from the measured value, and mostly too low."}, "notes": ["The crystal is taken as perfectly ordered, and any mixing of its elements on one kind of site, as in a solid solution, would usually lower the conductivity, and greatly if their masses differ widely.", "The conductivity is a mean over directions, for the perfect lattice as it is at 0 K, whether or not that survives to this temperature.", "The force constants were fitted to the forces in 158 randomly displaced supercells, with Born charges found by perturbation theory with r²SCAN.", "The strongest bonds set the cubic forces' share, which says little of a loosely held atom.", "The carriers' medians are weighted by the heat that each mode carries, and that of the free path needn't be the product of the other two. These medians follow whichever modes still carry the heat, so more scattering can raise them.", "Branches are counted from the lowest at each wavevector.", "The phonons' mesh has 1,050 wavevectors, and a listed mode's share of the heat is that of all its equivalent wavevectors together. The modes nearest Γ also stand for the longer waves that the mesh misses, so their shares, and those of the lowest frequencies, depend on the mesh. The four-phonon rates are sampled at random, so the lifetime and share of a mode that is scattered mostly that way can be far off.", "Tunnelling between branches is in the conductivity, and is left out of the shares of the heat and of the medians.", "An element's sites are numbered in the order in which the structure lists them.", "Wavevectors q are in the reciprocal axes of the conventional cell.", "The remaining notes are on the crystal's structure and ground state.", "r²SCAN+rVV10 puts Cu's and Ag's filled d levels too high, so such a compound's gap is typically 0.6 to 1.1 eV too narrow, and can close."], "caution": "Some of these results are doubtful; see the notes after them.", "structure": {"cell": {"a": 14.461, "b": 4.246, "c": 9.272, "beta": 124.04}, "sites": [["Ag", "4i", 0.3161, 0, 0.625], ["Ba", "2a", 0, 0, 0], ["Ba", "4i", 0.3662, 0, 0.278], ["S", "4i", 0.0833, 0, 0.4015], ["S", "4i", 0.32, 0, 0.9065]], "relaxed_in": "r²SCAN+rVV10", "starting_structure": "a calculated one from the Alexandria database"}, "values": {"conductivity_W_per_m_K": 1.0, "conductivity_by_axis_W_per_m_K": {"a": 0.92, "b": 1.1, "c": 1.0}, "principal_conductivities_W_per_m_K": [0.9, 1.0, 1.1], "isotopically_pure_conductivity_W_per_m_K": 1.0, "conductivity_in_100_nm_grains_W_per_m_K": 0.84, "conductivity_by_axis_within_one_100_nm_grain_W_per_m_K": {"a": 0.74, "b": 0.96, "c": 0.83}, "frequency_below_which_heat_is_carried_in_100_nm_grains_cm-1": {"50%": 45, "90%": 118}, "percent_of_heat_by_the_lowest_three_branches_in_100_nm_grains": 56, "lattice_thermal_diffusivity_mm2_per_s": 0.67, "isochoric_heat_capacity_MJ_per_m3_K": 1.52, "heat_carriers": {"median_free_path_nm": 12, "median_speed_km_per_s": 1.8, "median_lifetime_ps": 6.4, "percent_of_heat_capacity_that_carries_half_the_heat": 0.84}, "frequency_below_which_heat_is_carried_cm-1": {"50%": 33, "90%": 109}, "percent_of_heat_by_frequency_cm-1": {"0 to 20": 20, "20 to 40": 36, "40 to 60": 13, "60 to 80": 12, "80 to 100": 6, "100 to 120": 5, "120 to 140": 2, "140 to 160": 1, "160 to 180": 1, "over 180": 4}, "percent_of_heat_by_branch": {"1": 23, "2": 19, "3": 23, "4": 4, "5": 3, "6": 2, "7 to 27": 26}, "modes_that_carry_the_most_heat": [{"branch": 3, "at": "q = (1/5, 0, −1/7)", "equivalent_wavevectors": 2, "frequency_cm-1": 23, "speed_km_per_s": 4.1, "lifetime_ps": 22, "percent_of_heat": 2.8}, {"branch": 3, "at": "q = (0, 0, 1/7)", "equivalent_wavevectors": 2, "frequency_cm-1": 26, "speed_km_per_s": 4.0, "lifetime_ps": 23, "percent_of_heat": 2.8}, {"branch": 3, "at": "q = (1/5, 0, 0)", "equivalent_wavevectors": 2, "frequency_cm-1": 21, "speed_km_per_s": 3.7, "lifetime_ps": 24, "percent_of_heat": 2.4}, {"branch": 2, "at": "q = (1/5, 1/15, 0)", "equivalent_wavevectors": 4, "frequency_cm-1": 17, "speed_km_per_s": 2.2, "lifetime_ps": 38, "percent_of_heat": 2.3}, {"branch": 1, "at": "q = (1/5, 0, 0)", "equivalent_wavevectors": 2, "frequency_cm-1": 12, "speed_km_per_s": 2.2, "lifetime_ps": 66, "percent_of_heat": 2.3}, {"branch": 3, "at": "q = (0, 1/15, 0)", "equivalent_wavevectors": 2, "frequency_cm-1": 21, "speed_km_per_s": 3.9, "lifetime_ps": 17, "percent_of_heat": 1.9}, {"branch": 1, "at": "q = (0, 1/15, 0)", "equivalent_wavevectors": 2, "frequency_cm-1": 10, "speed_km_per_s": 1.8, "lifetime_ps": 75, "percent_of_heat": 1.8}, {"branch": 1, "at": "q = (1/5, 1/15, 0)", "equivalent_wavevectors": 4, "frequency_cm-1": 13, "speed_km_per_s": 1.7, "lifetime_ps": 49, "percent_of_heat": 1.8}], "heat_capacity_weighted_anharmonic_linewidth_percent_of_frequency": 6.6, "cubic_forces_at_classical_thermal_displacements_percent_of_harmonic": 22, "four_phonon_percent_of_heat_carrying_phonons_scattering": 22, "tunnelling_percent_of_conductivity": 18}, "ground_state": {"method": "r²SCAN+rVV10", "program": "dft", "energy_above_hull_meV_per_atom": 10, "magnetic_order": "none"}, "notes_on_the_results": {"notes": ["The direction of the lowest principal value lies 10° from the normal to b and c.", "The conductivity would be 32% higher without four-phonon scattering, and 1% lower in the relaxation-time approximation.", "Our own correction for the longest sound waves, which phono3py's mesh samples poorly, gives 11% of the conductivity.", "The grains' walls are taken to scatter every phonon. The conductivity in grains includes 0.18 W/(m K) of tunnelling, which was calculated again with the walls' scattering added to the modes' widths. The values by axis within one grain include tunnelling.", "Tunnelling isn't calculated again for the mean values without four-phonon scattering and with one isotope of each element, but is held at 0.18 W/(m K).", "By the fitted force constants, the lowest optical mode at Γ is 52 cm⁻¹, moving the atoms mostly along b, with 67% of its kinetic energy on Ag and 29% on Ba (23% on Ba2); and the lowest mode of the waves that double the cell, at q = (0, 0, 1/2), is 33 cm⁻¹, moving the atoms mostly along b, with 87% of its kinetic energy on Ba (63% on Ba2 and 24% on Ba1) and 12% on S (11% on S2). Under 40 cm⁻¹ the fit can be off by tens of cm⁻¹, and can hide a weak instability. A mode can be low because its atoms are heavy, so these shares needn't show which atom is held most loosely.", "At 300 K its phonons are strongly damped. Heat then also shifts their frequencies, which is left out, and can change the value by a third or more.", "A separate calculation of its harmonic spectrum, by frozen waves, found no imaginary mode at its own wavevectors."]}, "run_times": {"this_property": ["Drawing of randomly displaced supercells: 1 s on 4 vCPUs (AMD EPYC).", "r²SCAN+rVV10 single point, 134 runs: from 5 s (27 atoms, 12 k-points) to 35 s (45 atoms, 18 k-points) on 16 vCPUs (AMD EPYC), summing to 24 min.", "r²SCAN+rVV10 single point, 28 runs (27 atoms): from 17 s (8 k-points) to 21 s (2×2×2 k-mesh) on 4 vCPUs (AMD EPYC), summing to 8.9 min.", "r²SCAN DFPT permittivity and Born charges with their ground state (9 atoms, 81 k-points, further k-points of its own for the field's response): 24 s on 16 vCPUs (AMD EPYC).", "phono3py and FourPhonon, phonon Boltzmann transport with three-phonon scattering and randomly sampled four-phonon processes, after a fit of force constants to given forces (9 atoms, 1,050 three-phonon q-points): 4.3 min on 16 vCPUs (Intel Xeon).", "Together these used 8.2 vCPU-hours."]}}